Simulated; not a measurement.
{"formula": "BaAuSn3", "space_group": "I4mm", "property": "relaxed structure and formation energy", "method": {"name": "r²SCAN", "program": "dft", "known_error": "On alloys and other crystals with few anions or none in our tests, it missed measured formation enthalpies by 0.05 eV per atom and volumes by 1.5% on average."}, "notes": ["A learned potential took the relaxation's first steps, and DFT finished it. No distortion of lower symmetry was looked for, except any that an order of spins or orbitals brings, so the crystal may be unstable against one.", "The values with spin–orbit coupling rest on a further run, with no atom moved. All the others leave it out.", "The hull is built from a list of measured and predicted phases of these elements, in the same method. Most of those were relaxed by a learned potential and then loosely by DFT, which in a few left the potential's cell as it was.", "In our tests the cohesive energies of 22 transition metals missed by 0.4 eV per atom on average, and a compound carries its elements' errors in proportion.", "The states at the Fermi level are averaged over about 0.1 eV.", "A label such as Sn1 counts that element's sites, in the structure's order.", "The formation energy is relative to bcc Ba, fcc Au and grey Sn.", "Our list of phases has no other structure of this formula, so none was compared.", "r²SCAN puts grey tin, the reference for Sn, about 0.1 eV per atom too far below white tin, the metal (against the real difference in Mehl et al., arXiv:2010.07168). So a metal's formation energy can be about 0.1 eV too high for each Sn atom, as our fit to measured intermetallics also finds, with a wide scatter. That changes its energy above the hull only where elemental Sn is a competing phase."], "structure": {"cell": {"a": 5.059, "c": 11.176}, "sites": [["Ba", "2a", 0, 0, 0], ["Au", "2a", 0, 0, 0.355], ["Sn", "2a", 0, 0, 0.5995], ["Sn", "4b", 0, 0.5, 0.2482]], "relaxed_in": "r²SCAN", "before_relaxation": {"source": "a measured one from the Crystallography Open Database", "space_group": "I4mm", "cell": {"a": 4.997, "c": 11.111}, "sites": [["Ba", "2a", 0, 0, 0], ["Au", "2a", 0, 0, 0.3581], ["Sn", "2a", 0, 0, 0.6004], ["Sn", "4b", 0, 0.5, 0.2497]]}}, "values": {"formation_energy_eV_per_atom": -0.558, "energy_above_hull_meV_per_atom": 0, "cohesive_energy_eV_per_atom": 3.61, "band_gap_eV": 0.0, "states_at_fermi_level_per_eV_per_atom": 0.23, "unenhanced_sommerfeld_coefficient_mJ_per_K2_per_mol_of_atoms": 0.55, "density_g_per_cm3": 8.02, "volume_Å3_per_atom": 28.6, "magnetic_order": "none", "formation_energy_with_spin_orbit_eV_per_atom": -0.567, "band_gap_with_spin_orbit_eV": 0.0, "states_at_fermi_level_with_spin_orbit_per_eV_per_atom": 0.23, "dimensions_of_bonding": 3, "is_polar": true, "nearest_neighbours_Å": {"Au–Sn": 2.73, "Ba–Sn": 3.75}, "neighbours": {"Ba": "12 Sn (8 at 3.75 and 4 at 3.78 Å) and 5 Au (4 at 3.93 and 1 at 3.97 Å) [1 more Sn at 4.48 Å]", "Au": "5 Sn (1 at 2.73 and 4 at 2.80 Å) and 5 Ba (4 at 3.93 and 1 at 3.97 Å)", "Sn1": "1 Au at 2.73 Å, 4 Sn at 3.03 Å and 4 Ba at 3.75 Å [1 more Ba at 4.48 Å]", "Sn2": "2 Au at 2.80 Å, 2 Sn at 3.03 Å and 4 Ba (2 at 3.75 and 2 at 3.78 Å) [4 more Sn at 3.58 Å]"}, "lowest_mixture_of_other_formulas": [{"formula": "BaAuSn2", "space_group": "Cmcm", "share_of_atoms": 0.8, "formation_energy_eV_per_atom": -0.675, "structure_is_by_analogy": true}, {"formula": "Sn", "share_of_atoms": 0.2}], "energy_above_that_mixture_meV_per_atom": -18}, "measured": ["Measured at an unlisted temperature: a = 4.997 Å and c = 11.111 Å (Lin et al., Inorganic Chemistry, 2014; COD 4338529). The relaxed volume is 3.1% larger. In the measured cell, the relaxed fractional coordinates put every atom within 0.02 Å of its measured place.", "Measured: volume 27.75 Å³/atom (293 K, diffraction)."], "notes_on_the_results": {"notes": ["The relaxed crystal is itself among the listed phases, one from the Materials Project, and the Materials Project or the COD lists a sample in its space group.", "No moments survive from a start with parallel spins."]}, "run_times": {"relaxation_and_ground_state": ["r²SCAN single point, 4 runs (5 atoms): from 6 s (245 k-points, light settings) to 19 s (245 k-points, spin-polarised, light settings) on 4 vCPUs (AMD EPYC), summing to 49 s.", "r²SCAN relaxation (5 atoms, 256 k-points, 5 steps): 36 s on 4 vCPUs (Intel Xeon).", "r²SCAN single point with band energies (5 atoms, 400 k-points, bands at 153 k-points): 24 s on 4 vCPUs (AMD EPYC).", "r²SCAN single point with density of states (5 atoms, 147 k-points, 1,176-point k-mesh for the density of states): 13 s on 4 vCPUs (AMD EPYC).", "r²SCAN+SOC single point with density of states (5 atoms, 147 k-points, 1,176-point k-mesh for the density of states): 27 s on 16 vCPUs (AMD EPYC).", "Together these used 15 vCPU-minutes."]}}